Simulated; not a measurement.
{"formula": "Cs2H2Po", "space_group": "C2/c", "property": "refractive index and optical absorption", "method": {"name": "r²SCAN with spin–orbit coupling, by independent particles, with the shift that would give HSE06's gap without the coupling, and without excitons, local fields or phonons", "program": "dft", "known_error": "In our tests it missed 15 measured gaps of compounds of Tl, Pb or Bi by 0.4 eV on average, mostly too low, and eight refractive indices were 4% too high."}, "notes": ["Each transition is smeared by 0.1 eV, which limits how well an onset is placed.", "The remaining notes are on the crystal's structure and ground state.", "Nearly all the compounds of Po from which the hull is built are copies of like elements' compounds, so a missing competing phase is likelier than usual.", "Without spin–orbit coupling, the gap in r²SCAN+rVV10 of a compound of Pb, Bi or Po can be far wider than the real one, as it is in PbTe and Bi₂Te₃.", "With spin–orbit coupling a gap in r²SCAN+rVV10 is usually too narrow, so it needn't be nearer the real one than the gap without."], "values": {"refractive_index_at_long_wavelengths": 2.02, "electronic_permittivity": 4.1, "refractive_index_at_589_nm": 2.21, "refractive_index_at_589_nm_by_polarisation": {"at 25° from c": 2.18, "along b": 2.23, "at 46° from a": 2.23}, "birefringence_at_long_wavelengths": 0.028, "birefringence_at_589_nm": 0.045, "abbe_number": 6.0, "onset_of_direct_absorption_at_1_per_μm_eV": 2.97, "onset_above_band_gap_eV": 0.27, "onset_of_direct_absorption_at_10_per_μm_eV": 3.15, "direct_absorption_at_589_nm_per_μm": 0, "efficiency_of_an_ideal_solar_cell_0.5_μm_thick_by_direct_absorption_percent": 4.4}, "structure": {"cell": {"a": 11.221, "b": 6.332, "c": 10.931, "beta": 110.85}, "sites": [["Cs", "8f", 0.1283, 0.2283, 0.1293], ["H", "8f", 0.2248, 0.2913, 0.4859], ["Po", "4e", 0, 0.7242, 0.25]], "relaxed_in": "r²SCAN+rVV10", "starting_structure": "a guess, made by putting other elements into another crystal's structure, with its cell estimated from like compounds, by learned potentials and a fit to DFT's volumes"}, "ground_state": {"method": "r²SCAN+rVV10", "program": "dft", "energy_above_hull_meV_per_atom": 0, "magnetic_order": "none"}, "notes_on_the_results": {"notes": ["Every transition is moved up by 0.34 eV, which without the coupling would make the least direct gap 3.41 eV, as in HSE06. The coupling narrows r²SCAN's least direct gap by 0.46 eV, to 2.61 eV, which the shift makes 2.95 eV. It narrows r²SCAN's band gap by 0.49 eV, and the same change turns the 3.20 eV in HSE06 into 2.70 eV.", "The polarisations' onsets lie close together: their spread, from where one reaches 1 per μm to where all do, is 0.02 eV.", "Up to 10 eV, the mean ε₂, smoothed by 0.1 eV, has peaks of 6.2 at 3.9 eV, 4.8 at 5.9 eV and 1.7 at 7.8 eV.", "Sunlight (AM1.5G) offers 4.0 mA/cm² above the band gap of 2.70 eV, of which a film 500 nm thick on a mirror, with no reflection at its front, absorbs 2.0 by direct transitions. With only the radiative loss of a perfect absorber with that gap, a film's efficiency would be 4.4%.", "Without the coupling, by the same functional and shift, absorption would reach 1 per μm at 3.45 eV, which is 0.25 eV above its band gap of 3.20 eV; the index at 589 nm would be 2.13; the Abbe number would be 8.9; a film's efficiency would be 1.4%."]}, "run_times": {"this_property": ["r²SCAN single point, 2 runs (10 atoms): 14 s (30 k-points) and 26 s (108 k-points) on 4 vCPUs (Intel Xeon).", "r²SCAN single point with band energies, 2 runs (10 atoms, 30 k-points): 5 s (bands at 72 k-points) and 9 s (bands at 63 k-points) on 16 vCPUs.", "r²SCAN single point with band energies (10 atoms, 30 k-points, bands at 15 k-points): 14 s on 4 vCPUs (Intel Xeon).", "HSE06 single point with band energies (10 atoms, 30 k-points, bands at 8 k-points): 18 s on 16 vCPUs (AMD EPYC).", "r²SCAN+SOC single point with band energies (10 atoms, 30 k-points, with a search for the band edges over many further k-points): 4.9 min on 16 vCPUs (Intel Xeon).", "r²SCAN+SOC single point with independent-particle optics (10 atoms, 32 k-points, 864-point k-mesh for the optics, 124 empty bands): 22 min on 16 vCPUs (AMD EPYC).", "r²SCAN single point with independent-particle optics (10 atoms, 32 k-points, 864-point k-mesh for the optics, 62 empty bands): 74 s on 16 vCPUs (AMD EPYC).", "r²SCAN single point with independent-particle optics (10 atoms, 64 k-points, 62 empty bands, k·p interpolation between the k-points): 13 min on 4 vCPUs (Intel Xeon).", "Together these used 8.5 vCPU-hours."]}}